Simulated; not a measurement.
{"series": "A free film of a compound in the phase polar orthorhombic (Pca2₁) with (011) faces, 8 layers of cations thick, at its crystal's own lattice, with 2 × (O replaced by 2 F) on each face of the cell", "what_changes": "the compound", "about": "These values are gathered from the members' own records, and the series may have further members that aren't given here. A pair of members is compared in the methods that have both. The methods disagree on it if two put it in opposite orders, each by more than any stated margin, and it's otherwise too close to tell if one is within that margin. Signs are counted likewise. A percentage is null where the mean size is within the margin. Agreement between methods doesn't show that they're right.", "quantities": [{"quantity": "the film's energy over the compound's usual crystal, against free HF and H2O at 0 K, in meV per cation", "methods_and_checks": ["Single points, in VASP unless another code is named, on r²SCAN+rVV10 structures that the learned potential PET-MAD searched, at 0 K with static nuclei. One-shot HSE06 is HSE06's energy and levels on r²SCAN+rVV10's orbitals, without self-consistency. It hasn't been checked against measurements. A search with twice the effort, from another seed, found a lower form, by over 0.02 J/m², in 3 of 34 films with an ending or moved ions that keep their phase. The largest gain was 0.09 J/m², or 8% of their mean surface energy. The records give the forms so found, but a film with no such start may have missed as much."], "members": [{"member": "HfO2", "note": "Its faces have over 11 μC/cm² of uncancelled charge. The bare film that its change counts from is only metastable, 0.36 J/m² over one that has left the phase, in r²SCAN+rVV10.", "r²SCAN+rVV10": 29.5, "r²SCAN": -17.0, "PBEsol": 7.6, "LDA": 3.2, "one-shot HSE06": -6.6}, {"member": "ZrO2", "note": "A film that we count as having left this phase is 0.04 J/m² lower in r²SCAN+rVV10. Its faces have over 11 μC/cm² of uncancelled charge. The bare film that its change counts from is only metastable, 0.37 J/m² over one that has left the phase, in r²SCAN+rVV10.", "r²SCAN+rVV10": -15.8, "r²SCAN": -59.7, "PBEsol": -32.9, "LDA": -36.5, "one-shot HSE06": -47.2}, {"member": "Hf0.5Zr0.5O2", "note": "Its faces have over 11 μC/cm² of uncancelled charge. The bare film that its change counts from is only metastable, 0.35 J/m² over one that has left the phase, in r²SCAN+rVV10.", "r²SCAN+rVV10": 5.2, "r²SCAN": -39.9, "PBEsol": -14.1, "LDA": -18.4, "one-shot HSE06": -29.0}], "agreement": {"margin": 3.0, "all methods": {"on_each_member's_sign": {"agree": 1, "disagree": 2}, "on_each_pair's_order": {"agree": 3, "disagree": 0}}, "r²SCAN against r²SCAN+rVV10": {"on_each_member's_sign": {"agree": 1, "disagree": 2}, "on_each_pair's_order": {"agree": 3, "disagree": 0}, "mean_difference": -45.2, "mean_absolute_difference_as_percent_of_the_mean_size": 268.3, "mean_absolute_difference_in_changes_between_members_as_percent_of_their_mean_size": 5.7}, "PBEsol against r²SCAN+rVV10": {"on_each_member's_sign": {"agree": 2, "disagree": 1}, "on_each_pair's_order": {"agree": 3, "disagree": 0}, "mean_difference": -19.4, "mean_absolute_difference_as_percent_of_the_mean_size": 115.4, "mean_absolute_difference_in_changes_between_members_as_percent_of_their_mean_size": 10.6}, "LDA against r²SCAN+rVV10": {"on_each_member's_sign": {"agree": 2, "disagree": 1}, "on_each_pair's_order": {"agree": 3, "disagree": 0}, "mean_difference": -23.5, "mean_absolute_difference_as_percent_of_the_mean_size": 139.8, "mean_absolute_difference_in_changes_between_members_as_percent_of_their_mean_size": 12.4}, "one-shot HSE06 against r²SCAN+rVV10": {"on_each_member's_sign": {"agree": 1, "disagree": 2}, "on_each_pair's_order": {"agree": 3, "disagree": 0}, "mean_difference": -33.9, "mean_absolute_difference_as_percent_of_the_mean_size": 201.4, "mean_absolute_difference_in_changes_between_members_as_percent_of_their_mean_size": 10.4}}}, {"quantity": "the film's gap, in eV", "methods_and_checks": ["Single points, in VASP unless another code is named, on r²SCAN+rVV10 structures that the learned potential PET-MAD searched, at 0 K with static nuclei. One-shot HSE06 is HSE06's energy and levels on r²SCAN+rVV10's orbitals, without self-consistency. The crystals' ionisation energies in HSE06, one-shot or self-consistent, against 9 from photoemission on oxides and GaN: 7% off on average (our mark is 10%), and 3 are too large in size; the changes between them are 71% off (mark 50%), and 24 of 27 go the right way. This missed our marks. A search with twice the effort, from another seed, found a lower form, by over 0.02 J/m², in 3 of 34 films with an ending or moved ions that keep their phase. The largest gain was 0.09 J/m², or 8% of their mean surface energy. The records give the forms so found, but a film with no such start may have missed as much. One-shot gaps are wider than self-consistent ones by 10% in TiO2, 32% in CeO2, and within 5% of them in our other compounds that had both."], "members": [{"member": "HfO2", "note": "Its faces have over 11 μC/cm² of uncancelled charge. The bare film that its change counts from is only metastable, 0.36 J/m² over one that has left the phase, in r²SCAN+rVV10.", "r²SCAN+rVV10": 3.53, "one-shot HSE06": 4.83}, {"member": "ZrO2", "note": "A film that we count as having left this phase is 0.04 J/m² lower in r²SCAN+rVV10. Its faces have over 11 μC/cm² of uncancelled charge. The bare film that its change counts from is only metastable, 0.37 J/m² over one that has left the phase, in r²SCAN+rVV10.", "r²SCAN+rVV10": 3.45, "one-shot HSE06": 4.7}, {"member": "Hf0.5Zr0.5O2", "note": "Its faces have over 11 μC/cm² of uncancelled charge. The bare film that its change counts from is only metastable, 0.35 J/m² over one that has left the phase, in r²SCAN+rVV10.", "r²SCAN+rVV10": 3.39, "one-shot HSE06": 4.65}], "agreement": {"margin": 0.05, "one-shot HSE06 against r²SCAN+rVV10": {"on_each_member's_sign": {"agree": 3, "disagree": 0}, "on_each_pair's_order": {"agree": 2, "disagree": 0, "too_close_to_tell": 1}, "mean_difference": 1.27, "mean_absolute_difference_as_percent_of_the_mean_size": 36.7, "mean_absolute_difference_in_changes_between_members_as_percent_of_their_mean_size": 35.7}}}, {"quantity": "the energy of the change from the bare film, against free HF and H2O at 0 K, in eV for each (O replaced by 2 F)", "methods_and_checks": ["Single points, in VASP unless another code is named, on r²SCAN+rVV10 structures that the learned potential PET-MAD searched, at 0 K with static nuclei. One-shot HSE06 is HSE06's energy and levels on r²SCAN+rVV10's orbitals, without self-consistency. It hasn't been checked against measurements. A search with twice the effort, from another seed, found a lower form, by over 0.02 J/m², in 3 of 34 films with an ending or moved ions that keep their phase. The largest gain was 0.09 J/m², or 8% of their mean surface energy. The records give the forms so found, but a film with no such start may have missed as much."], "members": [{"member": "HfO2", "note": "Its faces have over 11 μC/cm² of uncancelled charge. The bare film that its change counts from is only metastable, 0.36 J/m² over one that has left the phase, in r²SCAN+rVV10.", "r²SCAN+rVV10": -2.56, "r²SCAN": -2.503, "PBEsol": -2.242, "LDA": -2.476, "one-shot HSE06": -2.32}, {"member": "ZrO2", "note": "A film that we count as having left this phase is 0.04 J/m² lower in r²SCAN+rVV10. Its faces have over 11 μC/cm² of uncancelled charge. The bare film that its change counts from is only metastable, 0.37 J/m² over one that has left the phase, in r²SCAN+rVV10.", "r²SCAN+rVV10": -2.49, "r²SCAN": -2.434, "PBEsol": -2.198, "LDA": -2.434, "one-shot HSE06": -2.289}, {"member": "Hf0.5Zr0.5O2", "note": "Its faces have over 11 μC/cm² of uncancelled charge. The bare film that its change counts from is only metastable, 0.35 J/m² over one that has left the phase, in r²SCAN+rVV10.", "r²SCAN+rVV10": -2.514, "r²SCAN": -2.457, "PBEsol": -2.21, "LDA": -2.444, "one-shot HSE06": -2.294}], "agreement": {"margin": 0.03, "all methods": {"on_each_member's_sign": {"agree": 3, "disagree": 0}, "on_each_pair's_order": {"agree": 1, "disagree": 0, "too_close_to_tell": 2}}, "r²SCAN against r²SCAN+rVV10": {"on_each_member's_sign": {"agree": 3, "disagree": 0}, "on_each_pair's_order": {"agree": 2, "disagree": 0, "too_close_to_tell": 1}, "mean_difference": 0.0567, "mean_absolute_difference_as_percent_of_the_mean_size": 2.2, "mean_absolute_difference_in_changes_between_members_as_percent_of_their_mean_size": 1.4}, "PBEsol against r²SCAN+rVV10": {"on_each_member's_sign": {"agree": 3, "disagree": 0}, "on_each_pair's_order": {"agree": 2, "disagree": 0, "too_close_to_tell": 1}, "mean_difference": 0.305, "mean_absolute_difference_as_percent_of_the_mean_size": 12.1, "mean_absolute_difference_in_changes_between_members_as_percent_of_their_mean_size": 37.1}, "LDA against r²SCAN+rVV10": {"on_each_member's_sign": {"agree": 3, "disagree": 0}, "on_each_pair's_order": {"agree": 2, "disagree": 0, "too_close_to_tell": 1}, "mean_difference": 0.07, "mean_absolute_difference_as_percent_of_the_mean_size": 2.8, "mean_absolute_difference_in_changes_between_members_as_percent_of_their_mean_size": 40.0}, "one-shot HSE06 against r²SCAN+rVV10": {"on_each_member's_sign": {"agree": 3, "disagree": 0}, "on_each_pair's_order": {"agree": 1, "disagree": 0, "too_close_to_tell": 2}, "mean_difference": 0.22, "mean_absolute_difference_as_percent_of_the_mean_size": 8.7, "mean_absolute_difference_in_changes_between_members_as_percent_of_their_mean_size": 55.7}}}, {"quantity": "the vacuum's level beside the polarisation's negative face, over that beside its positive one, in eV", "methods_and_checks": ["Single points, in VASP unless another code is named, on r²SCAN+rVV10 structures that the learned potential PET-MAD searched, at 0 K with static nuclei. One-shot HSE06 is HSE06's energy and levels on r²SCAN+rVV10's orbitals, without self-consistency. It hasn't been checked against measurements. A search with twice the effort, from another seed, found a lower form, by over 0.02 J/m², in 3 of 34 films with an ending or moved ions that keep their phase. The largest gain was 0.09 J/m², or 8% of their mean surface energy. The records give the forms so found, but a film with no such start may have missed as much."], "members": [{"member": "HfO2", "note": "Its faces have over 11 μC/cm² of uncancelled charge. The bare film that its change counts from is only metastable, 0.36 J/m² over one that has left the phase, in r²SCAN+rVV10.", "r²SCAN+rVV10": 1.94, "r²SCAN": 1.94, "PBEsol": 1.74, "LDA": 1.73}, {"member": "ZrO2", "note": "A film that we count as having left this phase is 0.04 J/m² lower in r²SCAN+rVV10. Its faces have over 11 μC/cm² of uncancelled charge. The bare film that its change counts from is only metastable, 0.37 J/m² over one that has left the phase, in r²SCAN+rVV10.", "r²SCAN+rVV10": 1.45, "r²SCAN": 1.45, "PBEsol": 1.3, "LDA": 1.32}, {"member": "Hf0.5Zr0.5O2", "note": "Its faces have over 11 μC/cm² of uncancelled charge. The bare film that its change counts from is only metastable, 0.35 J/m² over one that has left the phase, in r²SCAN+rVV10.", "r²SCAN+rVV10": 1.66, "r²SCAN": 1.66, "PBEsol": 1.49, "LDA": 1.48}], "agreement": {"margin": 0.05, "all methods": {"on_each_member's_sign": {"agree": 3, "disagree": 0}, "on_each_pair's_order": {"agree": 3, "disagree": 0}}, "r²SCAN against r²SCAN+rVV10": {"on_each_member's_sign": {"agree": 3, "disagree": 0}, "on_each_pair's_order": {"agree": 3, "disagree": 0}, "mean_difference": 0.0, "mean_absolute_difference_as_percent_of_the_mean_size": 0.0, "mean_absolute_difference_in_changes_between_members_as_percent_of_their_mean_size": 0.0}, "PBEsol against r²SCAN+rVV10": {"on_each_member's_sign": {"agree": 3, "disagree": 0}, "on_each_pair's_order": {"agree": 3, "disagree": 0}, "mean_difference": -0.173, "mean_absolute_difference_as_percent_of_the_mean_size": 10.3, "mean_absolute_difference_in_changes_between_members_as_percent_of_their_mean_size": 10.2}, "LDA against r²SCAN+rVV10": {"on_each_member's_sign": {"agree": 3, "disagree": 0}, "on_each_pair's_order": {"agree": 3, "disagree": 0}, "mean_difference": -0.173, "mean_absolute_difference_as_percent_of_the_mean_size": 10.3, "mean_absolute_difference_in_changes_between_members_as_percent_of_their_mean_size": 16.3}}}, {"quantity": "the polar shift in the film's middle, as a percentage of the crystal's", "methods_and_checks": ["Single points, in VASP unless another code is named, on r²SCAN+rVV10 structures that the learned potential PET-MAD searched, at 0 K with static nuclei. One-shot HSE06 is HSE06's energy and levels on r²SCAN+rVV10's orbitals, without self-consistency. It hasn't been checked against measurements. A search with twice the effort, from another seed, found a lower form, by over 0.02 J/m², in 3 of 34 films with an ending or moved ions that keep their phase. The largest gain was 0.09 J/m², or 8% of their mean surface energy. The records give the forms so found, but a film with no such start may have missed as much."], "members": [{"member": "HfO2", "note": "Its faces have over 11 μC/cm² of uncancelled charge. The bare film that its change counts from is only metastable, 0.36 J/m² over one that has left the phase, in r²SCAN+rVV10.", "r²SCAN+rVV10": 64.0}, {"member": "ZrO2", "note": "A film that we count as having left this phase is 0.04 J/m² lower in r²SCAN+rVV10. Its faces have over 11 μC/cm² of uncancelled charge. The bare film that its change counts from is only metastable, 0.37 J/m² over one that has left the phase, in r²SCAN+rVV10.", "r²SCAN+rVV10": 60.0}, {"member": "Hf0.5Zr0.5O2", "note": "Its faces have over 11 μC/cm² of uncancelled charge. The bare film that its change counts from is only metastable, 0.35 J/m² over one that has left the phase, in r²SCAN+rVV10.", "r²SCAN+rVV10": 62.0}]}]}